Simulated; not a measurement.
{"formula": "Ag3Mn2Cl8", "space_group": "C2/m", "property": "magnetic ground state among collinear orders", "method": {"name": "r²SCAN+U+rVV10 (U = 1.7 eV on Mn)", "program": "dft", "known_error": "On oxides and halides with a U in our tests, it told rightly whether a magnet has a net moment or is an antiferromagnet in 158 of 184, missed measured ordered moments by 0.3 μB on average, and gave an order to 10 of 11 that really have none. Its competing phases and elements may have used any of our builds. Put on one zero, their energies agreed within 0.13 meV per atom in nine of ten, but about one magnetic run in fifty ended in another state."}, "notes": ["The moments are spins alone, and a site's is that within a sphere whose radius is about 0.4 of its atom's shortest bond.", "A label such as Ag2 counts that element's sites, in the structure's order.", "The polarisation is averaged over about 0.1 eV."], "caution": "Some of these results are doubtful; see the notes after them.", "values": {"magnetic_order": "ferromagnetic", "kind_of_order_is_decided_in_this_method": false, "net_moment_μB_per_formula_unit": 9.0, "magnetisation_T": 0.36, "site_moments_μB": {"Ag2": -0.17, "Mn": 4.39, "Cl1": -0.08, "Cl2": -0.07, "Cl3": 0.04}, "spin_polarisation_at_fermi_level_percent": 100, "whole_band_gap_of_the_insulating_spin_eV": 3.6, "list_of_orders": [{"order": "parallel spins, with some smaller moments reversed", "energy_meV_per_magnetic_atom": 0}, {"order": "spins opposed in none of the Mn–Mn pairs at 3.74 Å, all at 5.89 Å and all at 6.36 Å", "energy_meV_per_magnetic_atom": 0.8}, {"order": "spins opposed in half of the Mn–Mn pairs at 3.74 Å, none at 5.89 Å and none at 6.36 Å", "energy_meV_per_magnetic_atom": 31}, {"order": "spins opposed in all of the Mn–Mn pairs at 3.74 Å, none at 5.89 Å and none at 6.36 Å", "energy_meV_per_magnetic_atom": 32}]}, "structure": {"cell": {"a": 12.478, "b": 7.448, "c": 6.365, "beta": 94.95}, "sites": [["Ag", "2a", 0, 0, 0], ["Ag", "4h", 0, 0.2428, 0.5], ["Mn", "4i", 0.2642, 0, 0.0062], ["Cl", "4i", 0.1263, 0, 0.6712], ["Cl", "4i", 0.3906, 0, 0.3218], ["Cl", "8j", 0.1477, 0.2423, 0.1627]], "relaxed_in": "r²SCAN+U+rVV10 (U = 1.7 eV on Mn)", "starting_structure": "a calculated one from the Alexandria database"}, "ground_state": {"method": "r²SCAN+U+rVV10", "program": "dft", "energy_above_hull_meV_per_atom": 41}, "notes_on_the_results": {"notes": ["By their coarse meshes of k-points, the list's energies can be several meV off.", "The crystal's relaxation moved far from the starting structure.", "The magnetic order is undecided, since the lowest states are too close to rank with confidence. One of them has opposed spins and no net moment, and the values are for another.", "This is the lowest state found from 37 collinear starts. The list's distances and energies, per Mn, are from rougher runs with fewer k-points, on one structure close to the final one. The list leaves out further states, from +43 up.", "The electrons with a U may settle in several states, and this is the lowest that a search found in this cell. A run that starts from free atoms' orbitals, with high parallel spins, ends instead in another metallic state. That lies 9 meV per atom above the lowest state that a search of the orbitals finds, with both on a starting guess that a learned potential had relaxed and DFT hadn't.", "It is a half-metal, with its gap in the minority spin.", "The crystal comes out as a metal with its U, which suits insulators: a U favours moments, and an order of charges or orbitals that would open a gap can be missed."]}}